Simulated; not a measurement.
{"formula": "AlB12C2", "space_group": "Cm", "property": "electronic permittivity and Born charges", "method": {"name": "HSE06 perturbation theory, with the ions held, on the structure from r²SCAN, in its magnetic order", "program": "dft", "known_error": "In our tests of HSE06 on 15 magnetic insulators, beside four in which it gave no value or didn't finish, the electronic permittivity was typically 6% from the measured one, and no crystal's mean error was much over 10%, except in two compounds of Eu, whose values were 20 and 51% too high."}, "notes": ["The indices and the reflectance, at normal incidence, hold well below the gap and above the vibrations, and the polarisability is by Clausius and Mossotti's relation. A single permittivity is a mean over directions, and the single index and the reflectance follow from the mean electronic permittivity. The principal indices are listed lowest first, and the birefringence is their spread.", "Tensors have x along a and y in the plane of a and b, and a Born tensor is that of the atom at its site's listed position, with a row for each direction of the field. An element's sites are numbered in the structure's order.", "The structure's stability wasn't tested in HSE06.", "The remaining notes are on the crystal's structure and ground state.", "r²SCAN can choose the wrong magnetic order, or give one to a crystal that really has none."], "caution": "Some of these results are doubtful; see the notes after them.", "values": {"electronic_permittivity": 12.2, "refractive_index": 3.5, "principal_refractive_indices": [3.231, 3.295, 3.928], "birefringence": 0.697, "reflectance_below_the_gap": 0.308, "electronic_polarisability_Å3_per_formula_unit": 21.7, "electronic_permittivity_tensor": [[15.1, 0, -1.3], [0, 10.9, 0], [-1.3, 0, 10.8]], "born_charges_e": [{"site": "Al", "mean": 2.68, "tensor": [[2.27, 0, 0.8], [0, 3.54, 0], [0.66, 0, 2.23]]}, {"site": "B1", "mean": 0.04, "tensor": [[-0.15, 0, 2.06], [0, -0.08, 0], [0.56, 0, 0.33]]}, {"site": "B2", "mean": -0.28, "tensor": [[-0.32, 0, 0.06], [0, -0.49, 0], [-0.21, 0, -0.02]]}, {"site": "B3", "mean": -0.18, "tensor": [[-0.11, 0, -0.15], [0, -0.41, 0], [-0.29, 0, -0.01]]}, {"site": "B4", "mean": 0.11, "tensor": [[0.27, 0, 0.95], [0, -0.16, 0], [0.18, 0, 0.22]]}, {"site": "B5", "mean": -0.29, "tensor": [[-0.12, -0.12, -0.01], [-0.27, -0.37, -0.19], [-0.06, -0.06, -0.4]]}, {"site": "B6", "mean": -0.3, "tensor": [[-0.23, -0.33, -0.26], [-0.2, -0.31, -0.18], [-0.09, -0.05, -0.36]]}, {"site": "B7", "mean": -0.47, "tensor": [[-1.27, 0.54, 0.08], [-0.39, 0.06, -0.15], [0.42, -0.52, -0.2]]}, {"site": "B8", "mean": 0.48, "tensor": [[-0.15, -0.74, -0.42], [0.26, 1.01, 0.61], [0.29, 1.1, 0.59]]}, {"site": "C1", "mean": -1.36, "tensor": [[-0.31, 0, -2.33], [0, -2.36, 0], [-0.74, 0, -1.42]]}, {"site": "C2", "mean": 0.15, "tensor": [[1.89, 0, -0.15], [0, -0.84, 0], [-1.26, 0, -0.61]]}]}, "structure": {"cell": {"a": 9.069, "b": 5.619, "c": 5.238, "beta": 120.59}, "sites": [["Al", "2a", 0, 0, 0], ["B", "2a", 0.2217, 0, 0.9607], ["B", "2a", 0.4064, 0, 0.6266], ["B", "2a", 0.4152, 0, 0.9626], ["B", "2a", 0.6026, 0, 0.6141], ["B", "4b", 0.0729, 0.3374, 0.2889], ["B", "4b", 0.2487, 0.1628, 0.3082], ["B", "4b", 0.3444, 0.2561, 0.0981], ["B", "4b", 0.47, 0.2593, 0.4977], ["C", "2a", 0.0351, 0, 0.6713], ["C", "2a", 0.7712, 0, 0.9207]], "relaxed_in": "r²SCAN", "starting_structure": "a guess, made by putting other elements into another crystal's structure, and relaxing or resizing it with learned potentials"}, "ground_state": {"method": "r²SCAN", "program": "dft", "energy_above_hull_meV_per_atom": 0, "magnetic_order": "antiferromagnetic"}, "notes_on_the_results": {"notes": ["Where the gap without exact exchange is narrow or closed, as it is here, HSE06's electronic permittivity can be far off.", "The remaining notes are on the crystal's structure and ground state.", "In r²SCAN, a gap as narrow as this crystal's is often half the real one, or less."]}, "run_times": {"this_property": ["HSE06 single point (30 atoms, 48 k-points, spin-polarised): 48 s on 16 vCPUs (Intel Xeon).", "HSE06 DFPT permittivity and Born charges with their ground state (30 atoms, 48 k-points, 480-point k-mesh for the field's response in a reduced basis, 600-point k-mesh for the sum of the electric susceptibility, 18-point k-mesh for the exact exchange in that response, spin-polarised): 41 min on 32 vCPUs (Intel Xeon).", "Together these used 22 vCPU-hours."]}}